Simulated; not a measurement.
{"formula": "SrCuGa", "space_group": "P-62m", "property": "optical response and colour of a metal", "method": {"name": "r²SCAN", "program": "dft", "known_error": "In our tests on 21 metals, its reflectance near 633 nm missed the measured one by 4 percentage points in the median, but by 19 to 28 in copper, TiN and AuAl₂, and in an earlier test by 38 in VN."}, "notes": ["The spectrum is that of independent particles, without local fields or spin–orbit coupling. The free electrons' damping isn't calculated, but taken as 0.1 eV. The transitions between bands are smeared by 0.1 eV, and their lifetimes, which would smooth peaks and dips, are left out.", "A reflectance is a flat surface's at normal incidence, and the colour is that of its mirror reflection in daylight. They and ε are means over polarisations. The film is free-standing and has that mean ε, and the sunlight is AM1.5G. The sphere is far smaller than the wavelength, and a value for a range is a mean over photon energy.", "r²SCAN puts the filled d bands of Cu too high, so any transitions from them begin too low, in a true metal by some tenths of an eV.", "The lowest plasmon is taken as the first energy at which ε₁ rises through zero with an ε₂ under 2, or under 5 if that zero is sharp. The strongest peak of energy loss can lie far higher. Over 8 eV ε₁ often grazes zero, so the plasmon can be many eV wide, and another zero could have counted. Its energy hasn't been tested against measurement."], "caution": "The crystal's structure or ground state is in some doubt; see the notes after the results.", "structure": {"cell": {"a": 7.351, "c": 4.219}, "sites": [["Sr", "3f", 0.4182, 0, 0], ["Cu", "1a", 0, 0, 0], ["Cu", "2d", "1/3", "2/3", 0.5], ["Ga", "3g", 0.7815, 0, 0.5]], "relaxed_in": "r²SCAN", "starting_structure": "a guess, made by putting other elements into a known structure and scaling its cell"}, "values": {"unscreened_plasma_energy_of_free_electrons_eV": 4.34, "least_unscreened_plasma_energy_over_polarisations_eV": 4.18, "polarisation_of_plasmon_and_onset": "none, as they are those of the mean ε", "lowest_plasmon_eV": 12.03, "interband_onset_eV": null, "reflectance_percent": {"450 nm": 54, "550 nm": 56, "633 nm": 60, "650 nm": 60}, "permittivity_at_633_nm": {"ε1": -7.0, "ε2": 17}, "interband_ε2": {"0.5 eV": 67, "0.75 eV": 42, "1 eV": 26, "1.25 eV": 24, "1.5 eV": 19, "2 eV": 16, "3 eV": 8.0, "5 eV": 4.4}, "plasmonic_quality_−ε1/ε2_at_633_nm": 0.4, "colour_CIELAB": {"L*": 80, "a*": 4, "b*": 5, "C*": 6}, "sunlight_absorbed_by_an_opaque_piece_percent": 39, "daylight_through_a_10_nm_film_percent": 32, "width_of_hyperbolic_range_eV": 0.0, "absorption_of_a_small_sphere_in_water_um2_per_um3": {"400 to 700 nm": 23, "700 to 1350 nm": 6.5}, "mean_interband_ε2_from_800_to_2500_nm": 33}, "ground_state": {"method": "r²SCAN", "program": "dft", "energy_above_hull_meV_per_atom": 147, "magnetic_order": "none"}, "notes_on_the_results": {"notes": ["The free electrons' plasma energy is 4.34 eV (4.4 across c and 4.2 along c). With the transitions between bands, the lowest plasmon lies at 12.03 eV, where the mean ε₁ rises through zero and ε₂, with the free electrons' part, is 0.49.", "Up to 8 eV, the mean ε₂ of the transitions between bands has a local peak of 11 at 3.9 eV. It is already over 1 at 0.3 eV, the lowest energy that is looked at, so no onset is given. A clear window, in which it stays under 1 just above the plasmon, is looked for only where the plasmon lies under 5 eV.", "At 633 nm, depending on the polarisation, it reflects 63% across c and 56% along c, a contrast of 7 points.", "The absorption of a small sphere of it in water has no strong, clear peak between 0.5 and 5 eV, but rises to 126 μm² per μm³ by 5 eV. The sphere's plasmon needs ε₁ near −3.5 and a small ε₂.", "From 2.88 eV to 3.93 eV, ε₁ is negative for one polarisation and positive for another, and that is the widest of several such stretches. But to count as hyperbolic it has to be larger in size than ε₂ in both, and no such range is 0.05 eV wide. Within that stretch it comes nearest at 3.82 eV, where ε is −3.2 + 8.9i across c and 4.7 + 12i along c.", "The remaining notes are on the crystal's structure and ground state.", "The crystal's relaxation moved far from the starting structure.", "Another structure of this formula, one from Alexandria in space group P2_13, lies 128 meV per atom below the crystal."]}, "run_times": {"this_property": ["r²SCAN single point with independent-particle optics (9 atoms, 360 k-points, 137 bands, k·p interpolation between the k-points): 85 s on 4 vCPUs (Intel Xeon)."]}}